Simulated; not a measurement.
{"formula": "Rh5Zn2Al", "space_group": "I4/mmm", "property": "electric field gradients and quadrupole couplings", "method": {"name": "r²SCAN", "program": "dft", "known_error": "In our tests on 74 crystals, 83 quadrupole couplings of various elements lay typically 10% from the measured ones, and within 25% four times in five, though small ones can be far off."}, "notes": ["The gradients are for atoms at rest. Vzz is the tensor's principal value of largest size. A coupling is the size of eQVzz/h, for the isotope's tabulated quadrupole moment Q (Stone, IAEA, INDC(NDS)-0833, 2021). A site's number counts its element's sites in the structure's order."], "caution": "Some of these results are doubtful; see the notes after them.", "structure": {"cell": {"a": 3.942, "c": 13.938}, "sites": [["Rh", "2a", 0, 0, 0], ["Rh", "8g", 0, 0.5, 0.1259], ["Zn", "4e", 0, 0, 0.2508], ["Al", "2b", 0, 0, 0.5]], "relaxed_in": "r²SCAN", "starting_structure": "a calculated one from the Alexandria database"}, "values": {"sites": {"Rh1": {"Vzz_1e21_V_per_m2": -3.25, "asymmetry": 0.0}, "Rh2": {"Vzz_1e21_V_per_m2": 2.56, "asymmetry": 0.69}, "Zn": {"Vzz_1e21_V_per_m2": -0.96, "asymmetry": 0.0, "isotope": "67Zn", "quadrupole_coupling_size_MHz": 2.82, "highest_NQR_line_MHz": 0.847}, "Al": {"Vzz_1e21_V_per_m2": -0.45, "asymmetry": 0.0, "Vzz_axis": "along c", "isotope": "27Al", "quadrupole_coupling_size_MHz": 1.59, "highest_NQR_line_MHz": 0.476}}}, "ground_state": {"method": "r²SCAN", "program": "dft", "energy_above_hull_meV_per_atom": 103, "magnetic_order": "none"}, "notes_on_the_results": {"notes": ["By Löwdin's projections, Al's p orbital along the axis of Vzz holds 0.80 electrons, and the two across it 0.73 each on average. These counts move charge from anions to cations, so they compare only between sites with like neighbours, and to about 0.03 electron. In our tests an imbalance of under 0.2 electron followed the gradient poorly.", "At Rh1, Rh2 and Zn, a coarser mesh of k-points may change the gradient by up to a quarter, or by 0.04 × 10²¹ V/m² where it is small."]}, "run_times": {"this_property": ["r²SCAN single point with electric field gradients (8 atoms, 3,888 k-points): 24 s on 16 vCPUs (Intel Xeon).", "r²SCAN single point with electric field gradients (8 atoms, 1,728 k-points): 48 s on 4 vCPUs (Intel Xeon).", "r²SCAN single point (8 atoms, 800 k-points): 23 s on 4 vCPUs (Intel Xeon).", "Together these used 11 vCPU-minutes."]}}